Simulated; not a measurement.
{"formula": "K3CeAc2S6", "space_group": "C2/m", "property": "relaxed structure and formation energy", "method": {"name": "r²SCAN+rVV10", "program": "dft", "known_error": "On compounds with a large volume per atom in our tests, it missed measured formation enthalpies by 0.06 eV per atom and volumes by 1.7% on average."}, "notes": ["A learned potential took the relaxation's first steps, and DFT finished it. No distortion of lower symmetry was looked for, except any that an order of spins or orbitals brings, so the crystal may be unstable against one.", "The values with spin–orbit coupling rest on a further run, with no atom moved and the spins started along c. All the others leave it out.", "The hull is built from a list of measured and predicted phases of these elements, in the same method. Most of those were relaxed by a learned potential and then loosely by DFT, which in a few left the potential's cell as it was.", "A label such as K1 counts that element's sites, in the structure's order.", "The formation energy is relative to bcc K, fcc Ce, fcc Ac and orthorhombic S₈.", "Our list of phases has no other structure of this formula, so none was compared.", "r²SCAN leaves the 4f electron of trivalent Ce at the Fermi level, which can make an insulator a metal. A partly filled 4f shell has several states in r²SCAN, and a calculation can end in one that is up to 0.1 eV per atom above the lowest.", "Actinium has no stable isotope, so this crystal is radioactive.", "r²SCAN+rVV10 can choose the wrong magnetic order, or give one to a crystal that really has none.", "The moment on Ce is the spin alone, without the orbital moment, which opposes the spin and is usually larger."], "caution": "Some of these results are doubtful; see the notes after them.", "structure": {"cell": {"a": 7.529, "b": 13.043, "c": 7.698, "beta": 109.04}, "sites": [["K", "2a", 0, 0, 0], ["K", "4g", 0, 0.3335, 0], ["Ce", "2d", 0, 0.5, 0.5], ["Ac", "4h", 0, 0.1667, 0.5], ["S", "4i", 0.2485, 0, 0.7148], ["S", "8j", 0.2336, 0.3383, 0.7158]], "relaxed_in": "r²SCAN+rVV10", "before_relaxation": {"source": "a calculated one from the Alexandria database", "space_group": "C2/m", "cell": {"a": 7.566, "b": 13.105, "c": 7.817, "beta": 108.84}, "sites": [["K", "2a", 0, 0, 0], ["K", "4g", 0, 0.334, 0], ["Ce", "2d", 0, 0.5, 0.5], ["Ac", "4h", 0, 0.1667, 0.5], ["S", "4i", 0.2474, 0, 0.7101], ["S", "8j", 0.2319, 0.3385, 0.7113]]}}, "values": {"formation_energy_eV_per_atom": -2.173, "energy_above_hull_meV_per_atom": 4, "cohesive_energy_eV_per_atom": 4.94, "band_gap_eV": 1.06, "gap_is_direct": true, "least_direct_gap_eV": 1.06, "density_g_per_cm3": 4.2, "volume_Å3_per_atom": 29.78, "magnetic_order": "ferromagnetic", "kind_of_order_is_decided_in_this_method": false, "net_moment_μB_per_formula_unit": 1.0, "formation_energy_with_spin_orbit_eV_per_atom": -2.17, "band_gap_with_spin_orbit_eV": 1.01, "dimensions_of_bonding": 3, "is_polar": false, "nearest_neighbours_Å": {"Ce–S": 2.89, "Ac–S": 2.99, "K–S": 3.22}, "neighbours": {"K1": "6 S (4 at 3.22 and 2 at 3.32 Å) [KS₆ octahedron, angles 82 to 98°]", "K2": "6 S (2 at 3.22, 2 at 3.23 and 2 at 3.31 Å) [KS₆ octahedron, angles 82 to 97°]", "Ce": "6 S (2 at 2.89 and 4 at 2.90 Å) [CeS₆ octahedron, angles 87 to 93°]", "Ac": "6 S at 2.99 Å [AcS₆ octahedron, angles 83 to 95°]", "S1": "1 Ce at 2.89 Å, 2 Ac at 2.99 Å and 3 K (2 at 3.23 and 1 at 3.32 Å)", "S2": "1 Ce at 2.90 Å, 2 Ac at 2.99 Å and 3 K (2 at 3.22 and 1 at 3.31 Å)"}, "lowest_mixture_of_other_formulas": [{"formula": "KAcS2", "space_group": "R-3m", "share_of_atoms": 0.667, "formation_energy_eV_per_atom": -2.193, "structure_is_by_analogy": true}, {"formula": "KCeS2", "space_group": "R-3m", "share_of_atoms": 0.333, "formation_energy_eV_per_atom": -2.144, "structure_is_from": "the Materials Project"}], "energy_above_that_mixture_meV_per_atom": 4}, "notes_on_the_results": {"notes": ["Through its 6 S, Ce shares edges with 6 Ac. Through its 6 S, Ac shares edges with 3 Ce and 3 Ac. That count leaves out K.", "The magnetic order is undecided, since the lowest states are too close to rank with confidence. The spins lie 7.5 Å or more apart and hardly couple, so they would be paramagnetic at all but the lowest temperatures.", "The band gap is direct, at the zone-boundary point k = (0, 1, 0). Both edges of the gap belong to the majority spin. The valence bands are as high at Γ, to within 0.01 eV. Here k is in the reciprocal axes of the conventional cell.", "Beside the open 4f shell of trivalent Ce, the gap in r²SCAN+rVV10 usually opens at the 4f levels, and one of this size was typically a third of HSE06's in our tests."]}, "run_times": {"relaxation_and_ground_state": ["The learned potential PET-MAD, first guess at the structure, which DFT may not use (12 atoms): 15 s on 4 vCPUs (AMD EPYC).", "r²SCAN+rVV10 single point, 7 runs (12 atoms): from 20 s (3×3×3 k-mesh, light settings) to 64 s (24 k-points, spin-polarised, light settings) on 4 vCPUs (Intel Xeon), summing to 4.8 min.", "r²SCAN+rVV10 single point, 8 runs (spin-polarised): from 33 s (24 atoms, 12 k-points, light settings) to 1.9 min (24 atoms, 60 k-points) on 16 vCPUs (Intel Xeon), summing to 7.8 min.", "r²SCAN+rVV10 relaxation (12 atoms, 63 k-points, spin-polarised, 6 steps): 4.1 min on 16 vCPUs (Intel Xeon).", "r²SCAN+rVV10 single point with band energies, 3 runs (12 atoms, spin-polarised): from 34 s (3×3×3 k-mesh, bands at 13 k-points) to 2.4 min (120 k-points, bands at 70 k-points) on 16 vCPUs (Intel Xeon), summing to 4.2 min.", "r²SCAN+rVV10+SOC single point with band energies (12 atoms, 3×3×3 k-mesh, bands at 13 k-points): 2.1 min on 16 vCPUs (Intel Xeon).", "Together these used 5.2 vCPU-hours."]}}